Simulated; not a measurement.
{"formula": "AlN", "crystal": "AlN", "space_group": "P6_3mc", "property": "how much a point defect lowers the lattice thermal conductivity", "of": {"defect": "V on Al's site", "site": "2b (0.3333, 0.6667, 0.0017)", "charge": 0, "unpaired_electrons": 2, "guest's_distance_from_that_site_in_r²SCAN_Å": 0.07, "masses_amu": {"V": 50.9, "Al": 27.0}, "1e20_per_cm3_as_percent_of_the_atoms": 0.1}, "series": ["Defects on Al's site in AlN, at a charge of 0, as scatterers of heat", "V on Al's site in AlN, at each charge, as a scatterer of heat", "V on Al's site in different crystals, at a charge of 0, as a scatterer of heat"], "method": {"programs": "VASP 6.6.1 for the forces, phono3py 4.13 for three-phonon scattering and the Boltzmann equation, FourPhonon 1.3 for four-phonon scattering, and our own scripts for the sum over the three lowest branches, isotope scattering (by Tamura's formula), relaxations, force constants and T-matrix", "steps": ["The defect's spin and starting structure were taken from a separate search of ours in VASP, among several structures. By that search's energies in r²SCAN, set against HSE06's band edges, this is its stable charge for Fermi levels from 2.61 to 4.8 eV above the valence-band top, in a gap of 5.6 eV.", "It was relaxed in r²SCAN in supercells of 72 and 192 sites, and from r²SCAN's structure in HSE06 and in PBEsol in 72, each at that method's own lattice constants, with its spin held. Since one k-point can distort a defect in the small supercell, r²SCAN relaxed it there with 3 symmetric ones, and the force that one alone then leaves was taken out of the other two methods' relaxations. Its distances and stretching constants are given for the large supercell in r²SCAN, and for the small one in the other two. ", "In each of those, force constants were calculated for the guest and its first neighbours, and for any far-moved or spin-bearing atoms and their neighbours, by moves of ±0.02 Å, with symmetry used for equivalent atoms. In r²SCAN's small supercell that was done for the nearest 18 atoms, out to about the second neighbours, and every method takes the outer ones' part from there. HSE06 and PBEsol take the change from the small supercell to the large one from r²SCAN. Further out, to about 9 Å, the change in the force constants comes from the defect's strain and the pure crystal's third-order constants.", "Each phonon's rate of scattering is the T-matrix's, which holds to all orders for one defect in an endless crystal (after Mingo and others, 2010). It's averaged over the defect's orientations, multiplied by the concentration, and added to the phonon's other rates. A rate that is given for a frequency is a weighted mean over the phonons within about 12% of it, each scaled to it as the fourth power (or within about 20% and as the square, for the pure crystal's). So near a sharp resonance it can be far from the rate at that very frequency. Mass and bonds interfere, so their separate parts don't add up to the whole. A resonance here is a frequency at which one scattering channel's phase shift rises through an odd multiple of π/2, where that channel scatters as strongly as it can. It may be sharp or very broad, and is counted only if the shift goes on by at least 0.1π before it falls back. The shifts are found with the crystal's spectrum smoothed over about 0.2% of its highest frequency, so a resonance that needs a sharper feature of that spectrum, such as a flat band's edge, isn't counted. In 200 tests on coarser grids of frequencies and wavevectors, 96% gave the same result within 3%. In the others the lowest resonance moved by up to 60%, or was found on only one grid.", "The pure crystal was relaxed in each method, at 0 K and with no thermal expansion. HSE06's was relaxed in r²SCAN with the hybrid's change in the forces and stress added, as found in a supercell of 72 atoms.", "Its harmonic force constants come from moving each atom by ±0.02 Å, in r²SCAN in a supercell of 192 atoms. HSE06's and PBEsol's are those, plus the method's own difference from r²SCAN in 72 atoms. Each supercell has one k-point, away from Γ, and a cutoff of 420 eV. The dipoles' long-range part has VASP's Born charges in PBEsol, and the electronic permittivity in r²SCAN from our DFT code. It's multiplied by 1.01 in HSE06 and 0.92 in PBEsol, as fitted to their distant force constants.", "Its third- and fourth-order constants were fitted to the forces in small, randomly shaken supercells, in r²SCAN and in PBEsol. HSE06 has no fit of its own. It takes r²SCAN's, with the third order multiplied by 0.99, the ratio of the two methods' cubic forces in one shaken supercell.", "The conductivity is the lattice's alone, with three-phonon, four-phonon and natural isotope scattering, and is a mean over directions unless one is named. Relaxation times were summed over a mesh of 10,625 wavevectors, except in the three lowest branches, which our own script summed over 6,000 distinct ones that crowd towards Γ. There the three- and four-phonon rates are interpolated, with the three-phonon ones near Γ calculated on meshes two and four times as fine. For longer waves than were calculated, both are taken to fall as the square of the frequency. What the full solution of the Boltzmann equation adds to the relaxation times' result was taken from a mesh of 2,025 wavevectors, and the tunnelling between branches was added."], "known_error": "This method missed our pass mark against measurements at 300 K. For 11 impurities that give few free carriers, r²SCAN's added thermal resistivity is typically off by a factor of 1.6, either way, where the mark was 1.5. The worst three are off by 2.5 to 3, and the conductivity itself typically by 22%. Of 21 pairs of their samples that differ clearly, 15 are in the right order. A twelfth impurity gave no result. The change in the force constants is cut off beyond the nearest atoms, in every method alike. Against r²SCAN's own forces for a frozen sound wave, on ten dopants, that put the bonds' part of the scattering off by about 10% in the middle of the acoustic band, and by a typical factor of 1.5 (2.7 at worst) at the lowest frequencies tested, either way. Against published calculations of 12 defects, r²SCAN's added resistivity is within 40% for nine. For three shallow dopants it's about two to four times smaller than theirs, which we haven't explained."}, "results": {"r²SCAN": {"mean_conductivity_at_300_K_W_per_m_K": {"pure": 339, "1e17 per cm³": 339, "1e18 per cm³": 333, "1e19 per cm³": 297, "1e20 per cm³": 186, "1e21 per cm³": 74.2}, "defects_per_cm3_that_lower_it_by": {"a tenth": 7.5e+18, "half": 1.3e+20}, "with_1e20_defects_per_cm3": {"fall_at_300_K_percent": 45, "added_thermal_resistivity_at_300_K_m_K_per_kW": 2.4, "conductivity_at_300_K_with_part_of_the_scattering_W_per_m_K": {"the change of mass alone": 241, "the change of the bonds alone": 245}, "other_conductivities_W_per_m_K": {"across c, at 300 K": {"pure": 347, "with_defects": 189}, "along c, at 300 K": {"pure": 324, "with_defects": 181}, "at 200 K": {"pure": 724, "with_defects": 286}, "at 400 K": {"pure": 219, "with_defects": 140}, "at 600 K": {"pure": 129, "with_defects": 94.5}, "with boundaries that limit free paths to 20 nm, at 300 K": {"pure": 36.8, "with_defects": 31.0}, "with boundaries that limit free paths to 100 nm, at 300 K": {"pure": 103, "with_defects": 68.0}, "with boundaries that limit free paths to 1000 nm, at 300 K": {"pure": 227, "with_defects": 119}}, "below_which_half_of_the_heat_is_carried_by_relaxation_times_at_300_K": {"frequency_THz": {"pure": 5.4}, "free_path_nm": {"pure": 280}}, "mean_scattering_rates_of_phonons_at_300_K_per_ns": {"2 THz": {"by_the_defects": 0.36, "by_their_mass_alone": 0.097, "by_their_bonds_alone": 0.2, "in_the_pure_crystal": 3.2}, "3 THz": {"by_the_defects": 2.9, "by_their_mass_alone": 0.57, "by_their_bonds_alone": 1.1, "in_the_pure_crystal": 7.0}, "4 THz": {"by_the_defects": 31, "by_their_mass_alone": 2.3, "by_their_bonds_alone": 4.7, "in_the_pure_crystal": 13}, "6 THz": {"by_the_defects": 140, "by_their_mass_alone": 31, "by_their_bonds_alone": 74, "in_the_pure_crystal": 32}, "8 THz": {"by_the_defects": 66, "by_their_mass_alone": 47, "by_their_bonds_alone": 47, "in_the_pure_crystal": 63}, "12 THz": {"by_the_defects": 49, "by_their_mass_alone": 36, "by_their_bonds_alone": 20, "in_the_pure_crystal": 150}}}, "lowest_resonance": {"frequency_THz": 4.8}, "the_guest's_neighbours": [{"to": "3 N", "distance_Å": 1.97, "stretching_constant_eV_per_Å2": 9.7}, {"to": "1 N", "distance_Å": 2.02, "stretching_constant_eV_per_Å2": 7.3}], "Al's_neighbours_in_the_pure_crystal": [{"to": "3 N", "distance_Å": 1.89, "stretching_constant_eV_per_Å2": 9.0}, {"to": "1 N", "distance_Å": 1.9, "stretching_constant_eV_per_Å2": 8.2}], "principal_stiffnesses_against_moving_that_atom_alone_eV_per_Å2": {"V": [14.8, 22.2, 22.2], "Al in the pure crystal": [20.8, 23.0, 23.0]}}, "HSE06": {"mean_conductivity_at_300_K_W_per_m_K": {"pure": 334, "1e17 per cm³": 334, "1e18 per cm³": 329, "1e19 per cm³": 295, "1e20 per cm³": 189, "1e21 per cm³": 76.4}, "defects_per_cm3_that_lower_it_by": {"a tenth": 8.1e+18, "half": 1.5e+20}, "with_1e20_defects_per_cm3": {"fall_at_300_K_percent": 44, "added_thermal_resistivity_at_300_K_m_K_per_kW": 2.3, "conductivity_at_300_K_with_part_of_the_scattering_W_per_m_K": {"the change of mass alone": 238, "the change of the bonds alone": 250}, "other_conductivities_W_per_m_K": {"across c, at 300 K": {"pure": 342, "with_defects": 191}, "along c, at 300 K": {"pure": 320, "with_defects": 184}, "at 200 K": {"pure": 712, "with_defects": 291}, "at 400 K": {"pure": 216, "with_defects": 141}, "at 600 K": {"pure": 127, "with_defects": 95.0}, "with boundaries that limit free paths to 20 nm, at 300 K": {"pure": 36.8, "with_defects": 31.2}, "with boundaries that limit free paths to 100 nm, at 300 K": {"pure": 102, "with_defects": 68.7}, "with boundaries that limit free paths to 1000 nm, at 300 K": {"pure": 224, "with_defects": 121}}, "below_which_half_of_the_heat_is_carried_by_relaxation_times_at_300_K": {"frequency_THz": {"pure": 5.3}, "free_path_nm": {"pure": 280}}, "mean_scattering_rates_of_phonons_at_300_K_per_ns": {"2 THz": {"by_the_defects": 0.34, "by_their_mass_alone": 0.1, "by_their_bonds_alone": 0.19, "in_the_pure_crystal": 3.3}, "3 THz": {"by_the_defects": 2.7, "by_their_mass_alone": 0.59, "by_their_bonds_alone": 1.0, "in_the_pure_crystal": 7.1}, "4 THz": {"by_the_defects": 23, "by_their_mass_alone": 2.4, "by_their_bonds_alone": 4.0, "in_the_pure_crystal": 14}, "6 THz": {"by_the_defects": 140, "by_their_mass_alone": 32, "by_their_bonds_alone": 64, "in_the_pure_crystal": 32}, "8 THz": {"by_the_defects": 64, "by_their_mass_alone": 46, "by_their_bonds_alone": 42, "in_the_pure_crystal": 65}, "12 THz": {"by_the_defects": 44, "by_their_mass_alone": 36, "by_their_bonds_alone": 14, "in_the_pure_crystal": 150}}}, "lowest_resonance": {"frequency_THz": 4.9}, "the_guest's_neighbours": [{"to": "3 N", "distance_Å": 1.96, "stretching_constant_eV_per_Å2": 10.0}, {"to": "1 N", "distance_Å": 2.01, "stretching_constant_eV_per_Å2": 7.6}], "Al's_neighbours_in_the_pure_crystal": [{"to": "3 N", "distance_Å": 1.89, "stretching_constant_eV_per_Å2": 8.8}, {"to": "1 N", "distance_Å": 1.9, "stretching_constant_eV_per_Å2": 7.9}], "principal_stiffnesses_against_moving_that_atom_alone_eV_per_Å2": {"V": [16.0, 22.6, 22.6], "Al in the pure crystal": [20.6, 22.8, 22.8]}}, "PBEsol": {"mean_conductivity_at_300_K_W_per_m_K": {"pure": 308, "1e17 per cm³": 308, "1e18 per cm³": 303, "1e19 per cm³": 268, "1e20 per cm³": 164, "1e21 per cm³": 63.6}, "defects_per_cm3_that_lower_it_by": {"a tenth": 7e+18, "half": 1.2e+20}, "with_1e20_defects_per_cm3": {"fall_at_300_K_percent": 47, "added_thermal_resistivity_at_300_K_m_K_per_kW": 2.8, "conductivity_at_300_K_with_part_of_the_scattering_W_per_m_K": {"the change of mass alone": 220, "the change of the bonds alone": 214}, "other_conductivities_W_per_m_K": {"across c, at 300 K": {"pure": 314, "with_defects": 165}, "along c, at 300 K": {"pure": 297, "with_defects": 161}, "at 200 K": {"pure": 644, "with_defects": 244}, "at 400 K": {"pure": 201, "with_defects": 125}, "at 600 K": {"pure": 118, "with_defects": 85.6}, "with boundaries that limit free paths to 20 nm, at 300 K": {"pure": 35.5, "with_defects": 29.8}, "with boundaries that limit free paths to 100 nm, at 300 K": {"pure": 97.6, "with_defects": 64.0}, "with boundaries that limit free paths to 1000 nm, at 300 K": {"pure": 211, "with_defects": 109}}, "below_which_half_of_the_heat_is_carried_by_relaxation_times_at_300_K": {"frequency_THz": {"pure": 5.2}, "free_path_nm": {"pure": 260}}, "mean_scattering_rates_of_phonons_at_300_K_per_ns": {"2 THz": {"by_the_defects": 0.55, "by_their_mass_alone": 0.12, "by_their_bonds_alone": 0.31, "in_the_pure_crystal": 3.7}, "3 THz": {"by_the_defects": 5.9, "by_their_mass_alone": 0.7, "by_their_bonds_alone": 1.9, "in_the_pure_crystal": 7.8}, "4 THz": {"by_the_defects": 120, "by_their_mass_alone": 2.9, "by_their_bonds_alone": 11, "in_the_pure_crystal": 15}, "6 THz": {"by_the_defects": 130, "by_their_mass_alone": 43, "by_their_bonds_alone": 60, "in_the_pure_crystal": 36}, "8 THz": {"by_the_defects": 71, "by_their_mass_alone": 40, "by_their_bonds_alone": 47, "in_the_pure_crystal": 70}, "12 THz": {"by_the_defects": 48, "by_their_mass_alone": 32, "by_their_bonds_alone": 23, "in_the_pure_crystal": 180}}}, "lowest_resonance": {"frequency_THz": 4.2}, "the_guest's_neighbours": [{"to": "3 N", "distance_Å": 1.95, "stretching_constant_eV_per_Å2": 9.6}, {"to": "1 N", "distance_Å": 2.01, "stretching_constant_eV_per_Å2": 6.9}], "Al's_neighbours_in_the_pure_crystal": [{"to": "3 N", "distance_Å": 1.89, "stretching_constant_eV_per_Å2": 8.8}, {"to": "1 N", "distance_Å": 1.9, "stretching_constant_eV_per_Å2": 7.9}], "principal_stiffnesses_against_moving_that_atom_alone_eV_per_Å2": {"V": [12.6, 21.0, 21.0], "Al in the pure crystal": [19.6, 21.8, 21.8]}}}, "agreement": "At 300 K, 1e20 of these defects per cm³ lower the mean conductivity by 45% in r²SCAN, 44% in HSE06 and 47% in PBEsol. So the methods roughly agree on the added resistivity, whose largest value is 1.23 times the smallest. Beside that of the Al that it replaces, the guest's mean stiffness is 11% lower in r²SCAN, 8% lower in HSE06 and 14% lower in PBEsol. In every method the changes of mass and of the bonds scatter about equally. The lowest resonance is at 4.8 THz in r²SCAN, 4.9 THz in HSE06 and 4.2 THz in PBEsol.", "structure": {"host": {"cell_in_Å": {"r²SCAN": {"a": 3.105, "c": 4.976}, "HSE06": {"a": 3.104, "c": 4.975}, "PBEsol": {"a": 3.113, "c": 4.982}}, "sites_in_r²SCAN": [["Al", "2b", 0.3333, 0.6667, 0.0017], ["N", "2b", 0.3333, 0.6667, 0.3833]], "starting_structure": "a measured one from the Crystallography Open Database"}, "the_guest's_place_in_r²SCAN_as_fractions_of_the_cell": [0.333, 0.666, 0.989], "nearby_atoms_in_r²SCAN_in_Å_from_the_guest_with_x_along_a_and_y_in_the_plane_of_a_and_b": [["V", 0.0, 0.0, 0.0], ["N", 1.64, -0.94, -0.55], ["N", 0.0, 1.89, -0.55], ["N", -1.63, -0.94, -0.55], ["N", 0.0, 0.0, 2.02], ["N", 0.0, 0.0, -2.98], ["Al", 1.57, -0.91, -2.44], ["Al", 0.0, 1.82, -2.44], ["Al", -1.57, -0.91, -2.44], ["Al", 1.56, -0.9, 2.56], ["Al", -1.56, 2.71, 0.07], ["Al", 0.0, 1.8, 2.56], ["Al", 1.57, -2.71, 0.07], ["Al", 3.13, 0.0, 0.07], ["Al", 1.57, 2.71, 0.07], ["Al", -3.13, 0.0, 0.07], ["Al", -1.56, -0.9, 2.56], ["Al", -1.57, -2.71, 0.07]]}, "notes": {"on all the methods": ["These values are for this defect alone, spread at random, with no clusters or precipitates. The higher concentrations may be far more than the crystal can dissolve.", "Scattering by the defect's spin, or by its hopping between equivalent distortions, is left out.", "Spin–orbit coupling is left out.", "In r²SCAN, the added resistivity at 1e20 per cm³ changes by 1.7% without the finest mesh of wavevectors, by relaxation times, and by under 0.1% if the second neighbours' own force constants come from the strain alone.", "The pure crystal's own force constants and scattering rates were calculated once beforehand, in 203 core-hours, which the runs below leave out."]}, "run_times": ["r²SCAN relaxation in VASP, 2 runs (72 to 192 atoms): 1,284 to 1,529 s each on 32 vCPUs (AMD EPYC, Intel Xeon).", "r²SCAN relaxation in VASP (72 atoms): 143 s on 16 vCPUs (AMD EPYC).", "r²SCAN force constants in VASP, 2 runs (72 atoms): 1,113 to 1,778 s each on 16 vCPUs (AMD EPYC).", "the change in the force constants, and the supercell's stability, 4 runs: 2 s each on 4 vCPUs (AMD EPYC).", "r²SCAN force constants in VASP, 3 runs (192 atoms): 1,374 to 3,444 s each on 32 vCPUs (AMD EPYC, Intel Xeon).", "the T-matrix, and the Boltzmann equation in phono3py, 3 runs: 175 to 208 s each on 16 vCPUs (AMD EPYC, Intel Xeon).", "the scattering's phase shifts, for any resonances, 3 runs: 59 to 73 s each on 16 vCPUs (AMD EPYC, Intel Xeon).", "HSE06 relaxation in VASP (72 atoms): 797 s on 16 vCPUs (AMD EPYC).", "HSE06 single point, with the orbitals' phases, in VASP (72 atoms): 458 s on 16 vCPUs (Intel Xeon).", "HSE06 force constants in VASP, 2 runs (72 atoms): 1,549 to 3,265 s each on 16 vCPUs (AMD EPYC, Intel Xeon).", "PBEsol relaxation in VASP (72 atoms): 208 s on 16 vCPUs (AMD EPYC).", "PBEsol force constants in VASP (72 atoms): 467 s on 16 vCPUs (Intel Xeon)."]}